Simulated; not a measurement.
{"conductor": "Al3Ti (D022)", "space_group": "I4/mmm (139)", "shape": "a free-standing (112) film", "atoms_in_the_bare_cut's_repeat": "Al6Ti2", "nominal_thickness_nm_at_r²SCAN's_lattice": 0.46, "series": ["The (112) films of Al3Ti (D022)"], "about": "The ballistic conductance counts the channels that are open along the current, with the atoms at rest. It's the most that this perfect periodic structure could pass, with ideal contacts, and isn't a resistivity: a real line conducts far less once it's longer than a mean free path, and roughness can scatter its surface's states most.", "method": "Plane-wave PAW DFT in VASP, in r²SCAN, PBEsol and RPBE, at 450 eV, with the datasets Al and Ti_pv, about 15 Å of vacuum and no dipole correction. The structure is r²SCAN's, and in PBEsol and RPBE it's scaled evenly to that method's own bulk volume, without being relaxed again. The self-consistent run, which gives the work function, has a Gaussian smearing of 0.06 eV, and k-points that span 60 Å or more. In its fixed potential we took the bands and their slopes at 243 k-points in r²SCAN, on a mesh that is 2 times as fine near the Fermi level. Our own script then continued each level linearly across its cell of that mesh, found the chemical potential at 300 K, and averaged the number of open channels over the electrons' energies. The bulk's values are calculated likewise, along the same direction. The nominal thickness is that of a layer that holds the conductor's atoms at the bulk's mean volume for an atom. The excess energy is at 0 K, over as much of the bulk crystal as its atoms make. 1 fΩ m² is 10⁻¹⁵ Ω m², and one quantum is 77.5 µS.", "structure_found_by": "It's a flat cut through the crystal. It keeps r²SCAN's bulk lattice along its plane, in the shortest repeat. PBEsol relaxed all its atoms, both as cut and from a shaken start with no symmetry. The shaken one ended no lower, to within 5 meV, so r²SCAN then relaxed the other. Longer repeats and other packings weren't searched, so it needn't be the lowest form, and a real film might reconstruct or break up. r²SCAN's relaxation has 0.1 eV of smearing, and k-points that span 40 Å or more. With those it also tried a start with parallel moments and one with mixed signs. The cell is 0.005 eV lower with moments, so it was relaxed again with them, and the other methods start from those. Each method's final run also started from larger moments, whose state is taken, with no further relaxation, if it's over 3 meV lower. Another magnetic order may be lower still.", "tests": "Our sums gave free electrons' exact conductance within 1% in one, two and three dimensions, but they can miscount at a node or a small gap, usually upwards, unless the mesh there is very fine. Several metals' bulk conductances are within about 1% of those that a second code, our DFT code, gave by another method, and CoSi's and CuAl2's within 3%. A finer mesh moved most tested bulks' by at most about 1%. In seven films, of Cu, Ru, Mo, NiAl, MoP, CoSi and NbAs, a cutoff of 600 eV, 5 Å more vacuum, denser k-points or a finer mesh for the bands moved r²SCAN's conductance by at most 1.1%, its excess energy by 0.4% and its work function by 0.03 eV (0.7%). ", "lab_check": "The conductance hasn't been checked against measurements. The work functions missed our check, on 24 clean faces of ten elements, in films of 1.5 nm or more, against Derry, Kern and Worth's recommended values (as arXiv:1902.07811 quotes them). On average r²SCAN's were 0.28 eV (5.9%) off, PBEsol's 0.20 eV (4.2%) and RPBE's 0.41 eV (8.7%), mostly too low, where our mark was 5%. Their changes between faces were 38 to 43% off, against a mark of 35%, though about 89% had the right sign.", "doubts": ["Some of these results are doubtful; see the notes after them."], "results": {"r²SCAN": {"ballistic_conductance_along": {"[11-1]": {"in_quanta_of_2e2_over_h_per_nm_of_width": 2.22, "per_area_of_the_cross_section_per_fOhm_m2": 0.377, "the_bulk's_per_fOhm_m2": 0.516, "over_the_bulk's": 0.731, "quanta_with_the_chemical_potential_shifted_by_eV": {"-0.2": 1.58, "-0.1": 1.83, "+0.1": 2.57, "+0.2": 2.78}, "percent_in_the_up_spin": 50, "conductivity_over_the_bulk's_if_all_states_had_one_lifetime": 0.588}, "[1-10]": {"in_quanta_of_2e2_over_h_per_nm_of_width": 1.95, "per_area_of_the_cross_section_per_fOhm_m2": 0.33, "the_bulk's_per_fOhm_m2": 0.494, "over_the_bulk's": 0.669, "quanta_with_the_chemical_potential_shifted_by_eV": {"-0.2": 1.67, "-0.1": 1.65, "+0.1": 2.13, "+0.2": 2.23}, "percent_in_the_up_spin": 50, "conductivity_over_the_bulk's_if_all_states_had_one_lifetime": 0.417}}, "density_of_states_at_the_chemical_potential_per_eV_and_atom_of_the_conductor": 0.38, "the_bulk's_density_of_states": 0.395, "work_function_eV": 4.18, "excess_energy_eV_per_atom": 0.628, "excess_energy_per_nominal_surface_J_m2": 1.47, "moments_in_the_atoms'_spheres_muB": {"least": -0.56, "most": 0.56, "sum": 0.0}}, "PBEsol": {"lengths_scaled_by": 0.999, "ballistic_conductance_along": {"[11-1]": {"in_quanta_of_2e2_over_h_per_nm_of_width": 2.43, "per_area_of_the_cross_section_per_fOhm_m2": 0.412, "the_bulk's_per_fOhm_m2": 0.514, "over_the_bulk's": 0.801, "quanta_with_the_chemical_potential_shifted_by_eV": {"-0.2": 2.92, "-0.1": 2.36, "+0.1": 2.86, "+0.2": 3.16}, "conductivity_over_the_bulk's_if_all_states_had_one_lifetime": 0.714}, "[1-10]": {"in_quanta_of_2e2_over_h_per_nm_of_width": 2.28, "per_area_of_the_cross_section_per_fOhm_m2": 0.387, "the_bulk's_per_fOhm_m2": 0.49, "over_the_bulk's": 0.791, "quanta_with_the_chemical_potential_shifted_by_eV": {"-0.2": 4.1, "-0.1": 2.62, "+0.1": 2.43, "+0.2": 2.48}, "conductivity_over_the_bulk's_if_all_states_had_one_lifetime": 0.559}}, "density_of_states_at_the_chemical_potential_per_eV_and_atom_of_the_conductor": 0.354, "the_bulk's_density_of_states": 0.424, "work_function_eV": 4.24, "excess_energy_eV_per_atom": 0.657, "excess_energy_per_nominal_surface_J_m2": 1.54, "moments_in_the_atoms'_spheres_muB": "none"}, "RPBE": {"lengths_scaled_by": 1.0133, "ballistic_conductance_along": {"[11-1]": {"in_quanta_of_2e2_over_h_per_nm_of_width": 2.4, "per_area_of_the_cross_section_per_fOhm_m2": 0.401, "the_bulk's_per_fOhm_m2": 0.503, "over_the_bulk's": 0.799, "quanta_with_the_chemical_potential_shifted_by_eV": {"-0.2": 3.02, "-0.1": 2.37, "+0.1": 2.82, "+0.2": 3.14}, "conductivity_over_the_bulk's_if_all_states_had_one_lifetime": 0.729}, "[1-10]": {"in_quanta_of_2e2_over_h_per_nm_of_width": 2.25, "per_area_of_the_cross_section_per_fOhm_m2": 0.377, "the_bulk's_per_fOhm_m2": 0.479, "over_the_bulk's": 0.787, "quanta_with_the_chemical_potential_shifted_by_eV": {"-0.2": 4.13, "-0.1": 2.61, "+0.1": 2.39, "+0.2": 2.4}, "conductivity_over_the_bulk's_if_all_states_had_one_lifetime": 0.569}}, "density_of_states_at_the_chemical_potential_per_eV_and_atom_of_the_conductor": 0.356, "the_bulk's_density_of_states": 0.438, "work_function_eV": 4.09, "excess_energy_eV_per_atom": 0.548, "excess_energy_per_nominal_surface_J_m2": 1.25, "moments_in_the_atoms'_spheres_muB": "none"}}, "agreement_on_the_conductance_per_area": {"[11-1]": {"range_across_methods_as_percent_of_their_mean": 9, "it_is": "below the bulk's in every method"}, "[1-10]": {"range_across_methods_as_percent_of_their_mean": 16, "it_is": "below the bulk's in every method"}}, "inside_the_film": {"about": "In r²SCAN. The shares of the conductance along [11-1] weigh each state by its projections on the atoms' spheres, which favour d orbitals.", "layers": 2, "spacings_of_the_top_layers_in_the_bulk_and_here_A": [[2.285, 2.24]], "percent_of_the_conductance_by_layer_from_the_top": [["Al3Ti", 50.0], ["Al3Ti", 50.0]]}, "structure_in_r²SCAN": {"repeat_A": [[5.0601, 0.0, 0.0], [0.0, 5.4056, 0.0]], "currents'_directions": {"[11-1]": [1.0, 0.0, 0.0], "[1-10]": [0.0, 1.0, 0.0]}, "atoms_A": [["Al", 1.1, 3.984, 7.446], ["Al", 1.1, 1.421, 7.446], ["Al", 3.326, 0.0, 7.366], ["Ti", 3.7, 2.703, 7.862], ["Al", 2.517, 1.282, 9.854], ["Al", 2.517, 4.124, 9.854], ["Al", 0.291, 2.703, 9.934], ["Ti", -0.084, 0.0, 9.438]], "their_moments_muB": [0.0, 0.0, 0.0, -0.59, 0.0, 0.0, 0.0, 0.59]}, "notes_on_the_results": {"doubts": ["It has moments in r²SCAN, unlike the bulk in these runs. r²SCAN tends to overestimate a metal's moments, so they may be too large or spurious.", "The methods differ by over half on the largest moment, which is part of their spread."]}, "run_times": ["r²SCAN relaxation of a bulk crystal, in VASP, 2 runs (4 atoms): 65 to 144 s each on 16 vCPUs (AMD EPYC).", "r²SCAN bands of a bulk crystal, in VASP (4 atoms): 1,360 s on 32 vCPUs (Intel Xeon).", "PBEsol relaxation of a bulk crystal, in VASP, 2 runs (4 atoms): 24 to 29 s each on 16 vCPUs (AMD EPYC, Intel Xeon).", "PBEsol bands of a bulk crystal, in VASP (4 atoms): 480 s on 32 vCPUs (AMD EPYC).", "RPBE relaxation of a bulk crystal, in VASP, 2 runs (4 atoms): 26 to 50 s each on 16 vCPUs (AMD EPYC).", "RPBE bands of a bulk crystal, in VASP (4 atoms): 1,020 s on 32 vCPUs (AMD EPYC).", "PBEsol relaxation of a film, in VASP, 2 runs (8 atoms): 179 to 201 s each on 16 vCPUs (AMD EPYC).", "r²SCAN relaxation of a film, in VASP, 2 runs (8 atoms): 231 to 538 s each on 16 vCPUs (AMD EPYC).", "r²SCAN single point of a film, in VASP, 3 runs (8 atoms): 156 to 432 s each on 16 vCPUs (AMD EPYC, Intel Xeon).", "r²SCAN bands of a film, in VASP (8 atoms): 4,642 s on 16 vCPUs (AMD EPYC).", "r²SCAN single point of a bulk crystal, in VASP (4 atoms): 827 s on 16 vCPUs (AMD EPYC).", "PBEsol bands of a film, in VASP (8 atoms): 980 s on 16 vCPUs (AMD EPYC).", "PBEsol single point of a film, in VASP (8 atoms): 191 s on 16 vCPUs (AMD EPYC).", "PBEsol single point of a bulk crystal, in VASP (4 atoms): 248 s on 16 vCPUs (AMD EPYC).", "RPBE bands of a film, in VASP (8 atoms): 1,042 s on 16 vCPUs (Intel Xeon).", "RPBE single point of a film, in VASP (8 atoms): 163 s on 16 vCPUs (AMD EPYC).", "RPBE single point of a bulk crystal, in VASP (4 atoms): 174 s on 16 vCPUs (AMD EPYC)."]}